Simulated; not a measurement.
{"formula": "NaNiO2", "space_group": "C2/m", "property": "the bulk modulus, at the volume where the RPA's energy is least", "method": {"name": "the RPA on the bulk modulus, starting from the crystal as relaxed in r²SCAN+U (U = 2.4 eV on Ni)", "program": "VASP 6.6.1; our DFT code", "in_general": "Exact exchange plus correlation in the random-phase approximation (RPA), on r²SCAN's orbitals (usually PBEsol's with Na), at five volumes, without vibrations. The ground state's method gives the curve's shape. Against measurements listed by Goldzak et al. (2022) and Levämäki et al. (2014), it missed on average by 2% for seven simple insulators, 4% for ten nonmagnetic transition metals and 7% for five soft metals. r²SCAN missed by 3, 8 and 6%. VASP gives the exchange and correlation energies, or our DFT code for a soft metal, and the other repeats them only in a separate check. Our own scripts choose the cells, combine and extrapolate the runs, and fit the curve.", "caveats": ["The error is judged from the energies' scatter and their changes with the settings, and from the error of the volume, on which a modulus depends steeply. It leaves out the RPA's own error."]}, "notes": ["VASP calculated the energy by the RPA, with exact exchange, on r²SCAN's orbitals, at 8.05, 8.90, 9.83, 10.87 and 12.01 Å³ per atom. The cell's shape changes as it does under a slight pressure in r²SCAN+U. At each volume, r²SCAN+U relaxed the atoms.", "The error is judged from the energies' scatter and their changes with the settings, and from the error of the volume, on which a modulus depends steeply. It leaves out the RPA's own error. The calculations went as far as 54 k-points, with reduced cutoffs on the finest mesh."], "caution": "Some of these results are doubtful; see the notes after them.", "structure": {"cell": {"a": 5.338, "b": 2.831, "c": 5.572, "beta": 110.92}, "sites": [["Na", "2a", 0, 0, 0], ["Ni", "2d", 0, 0.5, 0.5], ["O", "4i", 0.2136, 0, 0.6975]], "relaxed_in": "r²SCAN+U (U = 2.4 eV on Ni)", "starting_structure": "a measured one from the Crystallography Open Database"}, "values": {"bulk_modulus_by_the_RPA_in_GPa": null}, "notes_on_the_results": {"notes": ["Bulk modulus by the RPA: 118 ± 20 GPa, at zero pressure and without vibrations. That is at 9.87 Å³ per atom, where its energy is least.", "This result is too unsure to count as a result, since its error is over 15% of the modulus.", "From the same cells r²SCAN+U gives 123 GPa, at its own 9.83 Å³ per atom. The two methods' own moduli differ by no more than the error, so this doesn't settle which is the larger.", "At those volumes the RPA's energy lies 186, 40, 0, 28 and 110 meV per atom above the lowest of them, and r²SCAN+U's figures are 187, 42, 0, 33 and 120.", "It was run with spin, in the magnetic order that it was relaxed in. r²SCAN's orbitals give it up to 0.8 μB on an atom at the smallest volume, and 1.0 at the largest.", "r²SCAN+U's curve is scaled and tilted to fit the RPA's energies, which scatter about it by 2.0 meV per atom. The symmetry is kept, so nothing here tests whether the crystal is stable."]}, "run_times": {"this_calculation": ["Our DFT code, r²SCAN+U relaxation in a fixed cell, 9 runs (8 atoms, 490 k-points, spin-polarised): from 9 s (3 steps) to 16 s (4 steps) on 16 vCPUs, summing to 1.8 min."]}}